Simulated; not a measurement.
{"material": "amorphous Sb₃₇Ge₃₂S₃₁", "family": "selector and phase-change alloys", "design": {"base": "Ge", "second": "S", "second_percent": 31, "third": "Sb", "third_percent": 37, "fourth": null, "fourth_percent": 0}, "nominal_atomic_percent": {"Ge": 32.0, "S": 31.0, "Sb": 37.0}, "method": "One cell of this glass, which learned potentials quenched from the melt and DFT then relaxed. One cell's values scatter about the glass's. The melts were cooled under a load, which was chosen to bring six trial glasses near their measured densities. So fast a quench leaves more disorder than a real glass has, and the composition may really crystallise or unmix. VASP then calculated the cells in r²SCAN+rVV10 at one k-point, without spin. A cell counts as relaxed if no force is over 0.15 eV/Å. A learned potential proposes how the ions follow a strain or a field, and directions in which it slides are pinned. That can leave one cell's modulus a fifth too high. The moduli are Voigt's averages, an upper bound. Neighbours are counted within 0.4 Å of the sum of their covalent radii but not across four-membered rings, and their means are over the atoms. The mean bond length averages each kind of bond's median. The formation energy is from the elements' crystals and molecules, whose runs had their own cutoff and k-meshes, with no correction. The electrons' responses are plain r²SCAN's. The spectrum is of independent electrons on a finer mesh, with the empty bands raised by HSE06's shift. Tauc's line is fitted where α is 100,000 to 400,000 per cm. The index is at 1550 nm, from that spectrum alone. The index leaves out the defects' absorption, below the Tauc gap or under 0.25 eV in r²SCAN. A nearly gapless cell's index can be a fifth from the others'.", "check_against_measurements": {"summary": "Against measurements on chalcogenide films and glasses, this method's mean error, and its root-mean-square error in a change, were: density 3% low and 4% (32 cases, and 1 with no value); Young's modulus 14% low and 20% (32 cases); index 7% high and 11% (18 cases); dielectric constant κ 4% high and 24% (8 cases, and 2 with no value); Tauc gap 22% low and 29% (27 cases). Over amorphous materials of all sorts, they were 1% high and 2% for 50 bond lengths, and 1% high and 13% for 53 coordination numbers. Between like materials the Tauc gap did no better than predicting no change. There were too few cases to judge dielectric constant κ. No formation energy or thermal conductivity was compared.", "properties": {"density": {"bar": "met", "least_change_taken_as_resolved": "10%"}, "Young's modulus": {"bar": "missed, with an error in a change of 20%, against a bar of 13% and 44% for predicting no change", "least_change_taken_as_resolved": "22%"}, "refractive index": {"bar": "missed, with an error in a change of 11%, against a bar of 3.5% and 22% for predicting no change", "least_change_taken_as_resolved": "13%"}, "mean bond length": {"bar": "missed, with an error in a change of 2.7% among films, against a bar of 2% and 22% for predicting no change", "least_change_taken_as_resolved": "4%"}, "mean coordination number": {"bar": "missed, with an error in a change of 13% (15% among films), against a bar of 10% and 69% for predicting no change", "least_change_taken_as_resolved": "17%"}}, "failed": {"Tauc gap, between like materials": "an error in a change of 29%, against a bar of 9% and 24% for predicting no change"}}, "atoms_in_the_cell": {"Ge": 33, "S": 32, "Sb": 38}, "density_g_per_cm3": 4.74, "youngs_modulus_gpa": 36.538, "mean_coordination": 3.01, "mean_bond_length_angstrom": 2.549, "formation_energy_ev_per_atom": -0.04, "refractive_index": 4.244, "bulk_modulus_gpa": 24.669, "shear_modulus_gpa": 14.578, "hse06_gap_between_levels_at_gamma_ev": 0.614, "failures": ["It gave no response to a field. The electrons didn't reach self-consistency."], "structure_from_the_learned_potential": {"cubic_cell_side_angstrom": 14.085, "positions_angstrom": {"Ge": [[11.616, 3.082, 7.11], [5.65, 8.55, 9.238], [5.525, 7.008, 5.834], [12.155, 7.943, 6.307], [5.062, 3.434, 13.827], [2.16, 7.271, 4.63], [13.747, 7.363, 4.397], [11.114, 3.346, 11.053], [11.181, 13.394, 12.176], [9.643, 6.211, 13.78], [8.209, 6.396, 2.943], [6.035, 10.426, 12.939], [9.895, 1.591, 7.987], [2.244, 7.88, 7.857], [11.323, 5.651, 12.036], [11.182, 10.946, 0.698], [1.532, 9.518, 2.053], [0.733, 2.416, 4.558], [10.419, 12.788, 4.106], [8.494, 1.098, 6.023], [0.448, 11.641, 13.702], [10.284, 10.489, 3.058], [4.301, 5.922, 11.319], [8.526, 5.014, 5.012], [7.666, 8.494, 1.626], [12.471, 1.987, 5.104], [0.388, 1.097, 1.09], [9.451, 12.187, 13.473], [0.622, 5.625, 11.239], [2.52, 1.834, 6.188], [1.703, 3.158, 0.817], [4.649, 12.637, 5.459], [11.011, 2.147, 3.103]], "S": [[3.711, 5.733, 5.118], [5.596, 12.518, 13.896], [3.828, 2.501, 1.347], [11.885, 9.648, 13.055], [5.302, 10.612, 4.932], [13.142, 5.541, 3.184], [13.281, 6.382, 12.844], [2.799, 7.761, 2.516], [10.001, 5.534, 1.815], [7.699, 8.62, 8.358], [5.891, 7.636, 11.257], [10.536, 0.06, 2.326], [8.434, 13.069, 5.175], [6.741, 5.008, 6.393], [2.554, 11.443, 2.591], [10.674, 7.023, 10.35], [1.37, 9.589, 13.927], [4.161, 5.478, 13.536], [6.405, 5.221, 2.234], [7.881, 5.156, 12.879], [1.144, 0.575, 3.216], [13.645, 9.263, 3.114], [5.653, 13.199, 7.365], [2.449, 9.07, 5.966], [4.466, 6.985, 8.091], [8.079, 10.548, 2.481], [5.01, 14.067, 3.772], [9.175, 8.394, 14.021], [2.363, 7.129, 11.228], [1.258, 5.877, 7.431], [13.022, 12.199, 1.204], [4.362, 10.331, 9.039]], "Sb": [[1.323, 4.615, 3.083], [2.122, 13.678, 13.784], [2.454, 2.971, 8.654], [0.242, 12.45, 4.272], [8.457, 2.621, 3.829], [0.671, 0.861, 11.601], [5.152, 8.731, 0.754], [1.289, 12.126, 8.765], [13.175, 3.251, 9.25], [7.616, 13.786, 0.484], [13.183, 10.333, 7.329], [9.84, 8.731, 5.063], [10.673, 1.772, 13.156], [12.464, 2.934, 0.952], [6.15, 1.512, 7.199], [4.787, 2.229, 4.787], [0.497, 9.058, 9.54], [8.733, 3.151, 9.825], [2.906, 0.394, 9.885], [7.509, 3.642, 0.71], [5.081, 11.175, 2.438], [10.653, 5.502, 6.574], [12.279, 13.57, 5.935], [1.918, 3.415, 12.229], [8.503, 10.634, 6.949], [4.932, 1.915, 11.663], [5.186, 3.92, 9.633], [10.73, 13.495, 9.467], [7.258, 12.702, 10.234], [13.413, 0.204, 8.734], [7.667, 0.908, 11.928], [2.166, 13.209, 6.254], [8.939, 5.906, 8.855], [4.62, 11.741, 11.093], [8.425, 10.505, 11.735], [13.373, 6.369, 8.877], [12.95, 11.321, 11.611], [10.737, 10.636, 8.866]]}}, "structure_relaxed_by_dft": {"cubic_cell_side_angstrom": 14.128, "positions_angstrom": {"Ge": [[11.642, 2.997, 7.097], [5.501, 8.682, 9.288], [5.597, 7.052, 5.829], [12.424, 7.982, 6.285], [5.165, 3.538, 13.883], [2.219, 7.284, 4.495], [13.861, 7.329, 4.305], [11.256, 3.414, 11.042], [11.063, 13.427, 12.096], [9.734, 6.303, 13.845], [8.293, 6.399, 3.01], [6.071, 10.538, 13.013], [9.855, 1.631, 8.037], [2.242, 7.828, 7.7], [11.435, 5.722, 12.076], [11.259, 10.988, 0.719], [1.546, 9.474, 1.914], [0.725, 2.317, 4.514], [10.414, 12.852, 4.096], [8.472, 1.165, 6.033], [0.453, 11.727, 13.686], [10.39, 10.527, 3.085], [4.373, 5.942, 11.385], [8.575, 4.965, 5.075], [7.722, 8.522, 1.753], [12.508, 1.909, 5.088], [0.428, 1.093, 1.21], [9.481, 12.256, 13.608], [0.607, 5.587, 11.166], [2.428, 1.818, 6.227], [1.792, 3.125, 0.858], [4.656, 12.681, 5.478], [11.025, 2.131, 3.108]], "S": [[3.78, 5.777, 5.064], [5.584, 12.627, 13.949], [3.95, 2.52, 1.362], [11.893, 9.673, 13.111], [5.285, 10.654, 4.907], [13.245, 5.422, 3.218], [13.405, 6.496, 12.799], [2.855, 7.733, 2.369], [10.109, 5.606, 1.841], [7.588, 8.844, 8.569], [5.845, 7.725, 11.286], [10.603, 0.058, 2.292], [8.41, 13.19, 5.146], [6.78, 5.06, 6.447], [2.472, 11.397, 2.63], [10.811, 7.095, 10.348], [1.469, 9.682, 13.83], [4.394, 5.637, 13.631], [6.473, 5.26, 2.231], [7.946, 5.268, 12.955], [1.09, 0.444, 3.266], [13.662, 9.092, 2.835], [5.66, 13.2, 7.418], [2.467, 9.082, 5.858], [4.432, 7.054, 8.081], [8.137, 10.557, 2.619], [4.972, 14.122, 3.787], [9.137, 8.458, 14.108], [2.399, 7.073, 11.159], [1.222, 5.866, 7.273], [13.144, 12.165, 1.242], [4.091, 10.393, 9.215]], "Sb": [[1.389, 4.528, 3.123], [2.138, 13.742, 13.914], [2.442, 3.046, 8.649], [0.059, 12.05, 4.746], [8.441, 2.604, 3.81], [0.749, 1.033, 11.817], [5.246, 8.796, 0.766], [1.121, 12.502, 8.87], [13.342, 3.016, 9.154], [7.604, 13.837, 0.57], [13.328, 10.367, 7.202], [10.115, 8.633, 4.997], [10.865, 1.805, 13.118], [12.532, 2.933, 0.987], [6.117, 1.479, 7.263], [4.749, 2.212, 4.848], [0.601, 8.987, 9.451], [8.81, 3.341, 9.864], [2.832, 0.453, 9.914], [7.632, 3.712, 0.709], [4.984, 11.227, 2.447], [10.804, 5.43, 6.505], [12.149, 13.582, 6.002], [2.024, 3.57, 12.335], [8.602, 10.439, 6.765], [4.971, 1.943, 11.787], [5.347, 3.913, 9.753], [10.187, 13.343, 9.449], [7.08, 12.864, 10.38], [13.034, 0.066, 9.317], [7.717, 0.98, 12.102], [2.141, 13.227, 6.294], [9.122, 6.039, 8.788], [4.421, 11.776, 11.304], [8.419, 10.671, 11.774], [13.361, 6.408, 8.747], [12.898, 11.412, 11.673], [10.799, 10.52, 8.627]]}}, "run_times": ["melt and quench on a learned NEP in LAMMPS, and an anneal on PET-MAD-S 1.6, 6 runs (97 to 103 atoms): 974 to 1,305 s each on 4 vCPUs (AMD EPYC).", "r²SCAN+rVV10 relaxation in VASP, 6 runs (97 to 103 atoms): 326 to 1,597 s each on 16 vCPUs (AMD EPYC, Intel Xeon).", "r²SCAN response to a field in VASP, 2 runs (97 to 103 atoms): 1,944 to 3,195 s each on 16 vCPUs (AMD EPYC, Intel Xeon).", "r²SCAN+rVV10 force constants in VASP, 2 runs (97 to 103 atoms): 548 to 876 s each on 16 vCPUs (AMD EPYC, Intel Xeon).", "r²SCAN+rVV10 elastic constants in VASP, 6 runs (97 to 103 atoms): 814 to 1,467 s each on 16 vCPUs (AMD EPYC, Intel Xeon).", "HSE06 levels in VASP, 4 runs (97 to 103 atoms): 157 to 383 s each on 16 vCPUs (AMD EPYC, Intel Xeon).", "r²SCAN optical spectrum in VASP, 4 runs (97 to 103 atoms): 393 to 588 s each on 16 vCPUs (AMD EPYC, Intel Xeon).", "r²SCAN response to a field in VASP, with no result, 2 runs: 65 to 9,250 s each on 16 vCPUs (AMD EPYC, Intel Xeon)."]}